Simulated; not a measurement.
{"material": "amorphous Si₅₈B₂₄Ge₁₈ oxide", "nominal_atomic_percent": {"B": 8.33, "Ge": 6.25, "O": 65.28, "Si": 20.14}, "how_its_cells_were_made": "The learned potential PET-MAD-S 1.6 cooled 6 melts of about 99 atoms (starting temperature 3600 to 4500 K) at 98 to 120 K/ps, with its pressure corrected to DFT's, to 45% of their starting temperature, and then to 300 K in a few ps. VASP, in r²SCAN+rVV10 without spin, then relaxed each glass's atoms and volume at 0 K. Springs kept the hot anions from pairing. So fast a quench leaves more disorder than a real glass has, and the composition may really crystallise or unmix.", "caution": "Some of these results are doubtful; see the notes after them.", "cell": "Number 2 of 6. One cell's values scatter about the glass's.", "atoms_in_the_cell": {"B": 8, "Ge": 6, "O": 64, "Si": 20}, "structure": {"method": "A learned potential's quench, last relaxed in r²SCAN+rVV10 by our DFT code.", "cubic_cell_side_angstrom": 11.365, "positions_angstrom": {"B": [[5.4, 8.42, 5.87], [11.31, 3.98, 8.38], [9.95, 9.19, 8.73], [6.81, 4.5, 9.17], [3.23, 8.18, 4.67], [10.21, 7.4, 7.31], [4.58, 3.34, 4.64], [1.28, 7.25, 8.04]], "Ge": [[0.5, 3.65, 11.09], [8.91, 4.95, 7.22], [5.87, 10.59, 2.2], [2.05, 5.75, 4.07], [0.21, 3.82, 2.67], [8.73, 0.21, 8.75]], "O": [[8.0, 3.07, 3.46], [11.05, 0.27, 1.22], [6.46, 4.66, 10.49], [4.38, 10.15, 1.41], [3.6, 4.15, 7.07], [2.25, 0.25, 1.59], [1.28, 4.11, 8.11], [3.64, 0.44, 10.79], [5.27, 2.36, 5.13], [2.3, 9.6, 11.16], [6.49, 9.12, 2.84], [0.36, 7.82, 11.29], [10.06, 8.75, 7.46], [9.77, 9.5, 0.72], [5.94, 3.97, 8.26], [8.06, 4.85, 8.74], [9.69, 8.28, 9.73], [10.89, 3.68, 9.65], [5.81, 8.93, 7.09], [6.22, 7.67, 5.05], [0.08, 6.83, 7.51], [4.25, 5.36, 0.59], [10.08, 10.53, 8.99], [1.57, 5.01, 5.57], [6.1, 3.96, 1.68], [4.15, 8.77, 5.47], [7.57, 1.06, 5.32], [7.92, 2.31, 0.93], [8.5, 4.85, 1.71], [1.2, 2.09, 0.05], [8.27, 9.12, 4.83], [9.14, 6.65, 6.96], [3.93, 4.26, 4.17], [10.42, 4.12, 7.37], [8.08, 7.1, 3.09], [9.27, 7.0, 0.64], [9.83, 2.24, 5.19], [7.45, 10.66, 8.0], [5.99, 1.51, 10.51], [5.01, 11.05, 8.74], [3.78, 4.8, 9.52], [1.71, 4.87, 11.1], [1.38, 8.29, 8.93], [0.71, 2.13, 2.73], [1.73, 4.65, 2.76], [8.32, 4.37, 5.68], [6.63, 6.49, 0.97], [2.36, 6.48, 7.68], [4.09, 2.2, 8.86], [0.42, 9.3, 2.39], [2.88, 7.1, 10.67], [6.95, 11.23, 1.0], [9.64, 10.57, 3.18], [5.68, 0.36, 3.52], [9.77, 11.06, 5.79], [5.46, 11.34, 6.2], [2.18, 8.96, 4.31], [8.46, 0.79, 10.34], [0.73, 6.89, 3.64], [10.93, 8.92, 4.81], [10.86, 4.02, 1.09], [9.02, 1.48, 7.58], [3.39, 6.86, 4.32], [10.37, 4.33, 3.82]], "Si": [[9.04, 1.11, 5.99], [2.18, 4.96, 7.06], [7.64, 3.52, 1.95], [5.84, 5.12, 0.56], [10.57, 10.26, 1.88], [8.13, 6.42, 1.61], [3.14, 5.52, 10.81], [7.26, 8.23, 3.94], [7.3, 1.12, 0.03], [5.92, 10.49, 7.52], [9.14, 3.54, 4.53], [3.15, 10.76, 0.55], [4.34, 3.74, 8.45], [4.69, 0.95, 9.7], [10.13, 8.15, 11.28], [1.74, 8.22, 10.53], [9.66, 9.91, 4.67], [6.01, 0.89, 5.01], [0.97, 1.22, 1.41], [0.72, 8.49, 3.76]]}}, "density": {"method": "The volume that VASP's r²SCAN+rVV10 gave after the learned potential's quench.", "known_error": "It was 4% from the measured density (root mean square) in 45 oxide glasses and dense films.", "g_per_cm3": 2.38}, "thermal_conductivity": {"method": "Calculated by the harmonic theory of Allen and Feldman, in r²SCAN+rVV10 without spin, by our plane-wave PAW DFT code. That relaxed the cell's atoms again at its volume, to 0.003 eV/Å, and found its force constants by perturbation theory, at 500 eV and Γ. They were interpolated to 4×4×4 wavevectors, with the long-ranged forces of the Born charges. A mode's diffusivity sums its couplings to the others by the heat flux, and we gave that sum's delta function a Gaussian's standard deviation of 1.6 meV, which is four spacings of the lower half of the modes. The modes have Bose–Einstein statistics, and the structure is frozen at every temperature. Anharmonicity, the long free paths of sound waves, any electrons' heat and a film's interfaces are left out.", "known_error": "It usually reads low, and it failed its check on films. For about 55 bulk oxide glasses at room temperature, it gave a median 0.8 of the measured value, and 0.65 to 1.1 for eight in ten. About a quarter of those were measured as diffusivities, which we multiplied by our own heat capacities. For 19 oxide and nitride films the median was 0.8 too, but that range was 0.5 to 1.6, and it predicted the changes between one laboratory's films no better than assuming none. In–Zn and In–Ga–Zn oxides read 0.45 to 0.75, and no oxide of Hf or Zr could be checked. Other temperatures are nearly unchecked, and the cold values can be much lower still, as Si₃N₄'s was at 100 K.", "at_300_k_w_per_m_k": 0.666, "along_x_y_and_z_at_300_k_w_per_m_k": [0.638, 0.667, 0.695], "by_temperature_w_per_m_k": {"100 K": 0.381, "150 K": 0.496, "200 K": 0.572, "250 K": 0.626, "300 K": 0.666, "400 K": 0.724, "500 K": 0.762, "600 K": 0.787}}, "dielectric_response": {"method": "Perturbation theory in r²SCAN+rVV10 by our DFT code, on a shifted 2×2×2 mesh, with the ions' part from the harmonic modes at Γ. One soft mode can dominate that part in a cell.", "known_error": "These weren't themselves checked against measurements. In 356 oxide cells both constants were a median 2% above those of a method in VASP, whose static constant erred by about 25% against measured oxides. That one was 1.6 to 1.8 times too high for five of nine films with much La or Zr, and only 0.4 to 0.6 of the four highest measured constants, those of Nb₂O₅, SrTa₂O₆, LaLuO₃ and a bismuth borate.", "electronic_dielectric_constant": 2.19, "static_dielectric_constant": 4.0, "mean_born_charges_e": {"B": 2.13, "Ge": 3.25, "O": -1.59, "Si": 3.25}}, "notes_on_the_results": {"caution": ["In this cell, as last relaxed in r²SCAN+rVV10 by our DFT code, boron has only two neighbours within 2 Å at 1 of 8 sites. The learned potential's fast quench often leaves such atoms, which a real glass needn't have. In r²SCAN+rVV10, cells with them typically have a harmonic mode at 1,800 to 2,100 cm⁻¹, which cells without them lack."]}, "run_times": ["r²SCAN+rVV10 relaxation, perturbation theory with a field and Allen–Feldman sums in our DFT code (98 atoms): 474 s on 16 vCPUs (AMD EPYC)."]}